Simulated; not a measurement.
{"formula": "Cu2ScInO4", "space_group": "P-3m1", "property": "point defect", "of": {"defect": "F on O's site", "site": ["O", "2d", "1/3", "2/3", 0.0871]}, "method": {"name": "HSE06 supercell at one k-point, with the atoms held where r²SCAN left them after a search in PBEsol, and corrected for its size", "program": "VASP 6.6.1, with our DFT code for the band gap and the permittivities, and pydefect 0.10.1 for the correction"}, "notes": ["Charges from +1 to −1 were calculated, in a supercell of 72 atoms whose images lie 9.8 Å apart. There, at one mean-value k-point, away from Γ, VASP relaxed eleven defect structures with PBEsol, and then, with r²SCAN, the best at each charge that the defect held. A relaxation stops, often at its first step in the second functional, once it is predicted to gain under 4 meV more in the first or 8 meV in the second, and that gain is counted. One that runs out of steps may have up to 50 meV left. The size correction (after Kumagai and Oba) uses a static permittivity of 7.3 to 12.2 by axis. Of two sites it is on the one that is lowest at a charge of +1, by 0.39 eV in PBEsol. Its other charges were started only there, and on another site its levels may differ.", "Only the nearest neighbours are listed, so longer bonds may be left out.", "A shallow level's depth isn't the hybrid's own, since the model takes its mass and permittivity from the study in r²SCAN.", "The remaining notes are on the crystal's structure and ground state.", "r²SCAN binds monovalent Cu in oxides too weakly against divalent Cu and the metal, by about 0.1 eV for each Cu atom in our test against measurement. So it makes Cu₂O unstable against CuO and Cu, though the real one is stable.", "r²SCAN puts Cu's and Ag's filled d levels too high, so such a compound's gap is typically 0.8 to 1.5 eV too narrow, and can close."], "caution": "Some of these results are doubtful; see the notes after them.", "structure": {"cell": {"a": 3.26, "c": 11.46}, "sites": [["Cu", "2d", "1/3", "2/3", 0.2455], ["Sc", "1a", 0, 0, 0], ["In", "1b", 0, 0, 0.5], ["O", "2d", "1/3", "2/3", 0.0871], ["O", "2d", "1/3", "2/3", 0.4056]], "relaxed_in": "r²SCAN", "starting_structure": "a calculated one from the Open Quantum Materials Database"}, "values": {"host_band_gap_eV": 2.11, "stable_charges": [1, 0], "further_charges_may_be_stable": true, "transition_levels": [{"charges": "+1/0", "above_valence_band_eV": 2.04, "below_conduction_band_eV": 0.07, "kind": "shallow donor"}]}, "ground_state": {"method": "r²SCAN", "program": "our DFT code", "energy_above_hull_meV_per_atom": 19, "magnetic_order": "none"}, "notes_on_the_results": {"notes": ["VASP then ran HSE06 on two of the defect's structures and on the perfect cell, with the atoms held. Those are the states that were stable in r²SCAN or might become so, and the hybrid hasn't tested any other charge. The valence-band top is the perfect cell's highest level, moved by r²SCAN's step from its k-point to the true top, and the gap of 2.1 eV is HSE06's by our DFT code.", "As the Fermi level rises through the gap, the defect's charge goes from +1 to 0. (+1/0) is shallow: no deeper state of its electron was found, and a hydrogen-like model with a calculated band mass of 0.52 free-electron masses binds it by roughly 0.067 eV. No negative state was found to be stable in the gap.", "Counting from the valence-band top, the study from r²SCAN's energies, in the same gap, has (+1/0) shallow, about 0.067 eV from the conduction-band bottom by a hydrogen-like model.", "At a charge of +1, it has 1 Cu at 1.88 Å and 3 Sc at 2.29 Å, where O had 1 Cu at 1.82 Å and 3 Sc at 2.13 Å.", "In HSE06 some of the charge is in a band at a charge of 0, so that state is left out.", "At a charge of −1 the extra electrons spread widely from each of the search's usual starting structures that settled in PBEsol, whose conduction band lies too low. So four distorted starting structures were relaxed again at a k-point where that band lies 0.83 eV higher. None gave a settled structure with those electrons localised in the gap. A DX centre isn't ruled out.", "These further numbers aren't settled. A state at a charge of 0 isn't counted, since some of the charge is in a band. If it is counted, then by HSE06's own states, at +1 and 0, (+1/0) lies 0.25 eV inside the conduction band. The energy of so spread an electron depends on the cell. At its one k-point, the perfect crystal's lowest empty level lies 0.50 eV above the conduction-band bottom, and the electron gains up to 0.14 eV by exchange with itself."], "on_the_method": {"known_error": "Twenty donors' levels were 0.13 eV from measured ones on average, but the eight deeper than 0.1 eV were 0.3 off and the worst 1.2."}}, "run_times": {"this_property": ["Our DFT code, r²SCAN single point (8 atoms, 98 k-points): 5 s on 4 vCPUs (Intel Xeon).", "Our DFT code, HSE06 single point with band energies (8 atoms, 192 k-points, bands at 4 k-points): 53 s on 16 vCPUs (Intel Xeon).", "Our DFT code, r²SCAN single point with band energies (8 atoms, 225 k-points, bands at 4 k-points): 4 s on 4 vCPUs (Intel Xeon).", "Our DFT code, r²SCAN DFPT Γ-point phonons, permittivity and Born charges with their ground state (8 atoms, 192 k-points, further k-points of its own for the field's response): 23 s on 16 vCPUs (AMD EPYC).", "pydefect, finite-size charge corrections, 11 runs: 2 to 4 s each on 4 vCPUs, summing to 27 s.", "Its runs, timed or not, include those on the perfect crystal, and the semilocal search for the defect's structures."]}}